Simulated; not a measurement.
{"film": "amorphous In–Mg–Zn oxide (In:Mg:Zn = 3:1:2)", "defect": "one added H", "series": "Added H atoms in amorphous In–Mg–Zn oxide (In:Mg:Zn = 3:1:2), from site to site", "method": "Plane-wave PAW DFT in our DFT code, at the one k-point (¼, ¼, ¼) and at the film's own fixed lattice. r²SCAN found the structures, with the middle of a smooth cutoff at 330 eV in the searches and then at 540 eV. HSE06, DD-PBE0 and HISS are single points at those structures, at 510 eV. DD-PBE0 has 1/ε∞ = 0.265 of exact exchange, by the film's calculated ε∞, and HISS is a double range-separated hybrid. An even number of electrons was relaxed without spin, and then tested for a lower magnetic state in r²SCAN, but in the hybrids only at saddles with a narrow gap. \"HSE06, relaxed\" is no single point, but has each structure converged again in HSE06. At each charge DFT relaxed starting structures about the site, and for a full shell that stayed there a learned potential proposed more. The lowest form at the site was taken, which needn't be the lowest in the cell. Where hops were searched, it then settled, step by step, into any lower minimum that it reaches with its electrons kept, either over less than 0.2 eV or, if that minimum is no hop away, by a way no higher than its lowest hop. Values are for the settled form unless they say otherwise. H was searched throughout one sphere, of radius 3.5 Å about an O, so its forms lie at different places. At +1 it's a hydroxyl. At −1 it was searched as H⁻ on metal, and separately as a hydroxyl beside two electrons that metals trap within 4.2 Å of the H, and a level takes the lower of those in each method unless it says otherwise. That second search mostly began by drawing two metals together as the O between them made way, or by making room for a lone pair on any Sn, Sb or Ge. It had no learned potential, hops or settling, so how fast its form arises is unknown, and charge 0 wasn't started from it. A formation energy has the Fermi level at the conduction edge, counts O from ½O₂ and H from ½H₂ at rest, and has Kumagai and Oba's correction for a charge's images. A level (q/q′) is the Fermi level at which those charges tie. Levels are counted from the same method's conduction edge in the perfect cell, with its atoms at rest, so a negative one is in the gap and a positive one in the band. That edge is at Γ, from a 2×2×2 mesh. Electrons that spread over more than a quarter of the atoms are the band's, and give no value. Atoms' shares and charges, lengths and harmonic wavenumbers are r²SCAN's. A free energy adds the ideal gas and three modes for each atom that comes or goes, and no other change in the film's vibrations or edges. To see whether the glass itself had relaxed, each full shell's form was undone, with any missing O put back in the best of up to 25 holes. A form one hop away wasn't, and may include such a gain. It's the end of one of the lowest few hops, and others may end lower. A metal counts as bonded to O and to H within 2.65 and 2.45 Å for In, 2.65 and 2.45 Å for Mg and 2.5 and 2.25 Å for Zn. A bond to O is broken or made if it passes that by 0.15 Å on both sides. Coordinates are in Å from the O, the vacant site, the H or the middle of two H.", "film's_making": "The film is modelled by 6 cubic and periodic cells of 162 atoms, with no surface and no hydrogen of their own. They're fully oxidised (In at +3, Mg at +2, Zn at +2), so no cation dopes them, and they have no carriers. A learned potential cooled each from a melt, at 30 K/ps from 1,900 to 700 K, at no pressure. Its cations began mixed at random, and cells so small can't show whether they would separate. 1 more of this film's cells was dropped for beginning to crystallise. r²SCAN relaxed the cells to zero pressure, though a cube keeps a shear stress, mostly of 1 to 2 GPa, and aged them: it put a vacancy (neutral, and +2) or a proton at each O, or a hydride beside each metal atom, relaxed, undid that and relaxed again, and kept forms that were over 0.04 eV lower with no O–O or metal–metal bond. A wider search can still find lower ones. A sputtered or ALD film isn't made so, and its structure may differ.", "known_errors": "A random sample of defects was repeated, across some tens of amorphous oxides of In or Sn with various other cations. At the same structures, 34 r²SCAN levels differed in VASP by 0.03 eV, and 70 formation energies by 0.05 (root mean squares; 2 and 4% of the gap). From each method's conduction edge, 136 levels lay on average 0.53 eV higher in r²SCAN than in the RPA with G₀W₀'s edge, and 0.38 higher in HSE06 (20 and 14% of G₀W₀'s gap). DD-PBE0's and HISS's differed from the RPA's by 2 and 4% of it (root mean squares), though their gaps are 19 and 23% wider. None of those was a one-electron level, or that of a hydroxyl's own search. At 16 sites in ten oxides with other cations than In, Ga and Zn, about 50% more starts were added to r²SCAN's search for a hydroxyl at −1. Fourteen kept their energy within 0.05 eV. One came out 0.09 eV higher, and one 0.74 lower, which lowers its level by about a third of r²SCAN's gap. The following tests are of the same methods in amorphous In–Ga–Zn oxides. At 34 sites r²SCAN's search was repeated with twice the effort and another seed. Of their 60 forms, 49 kept their energy within 0.05 eV. Seven came out lower, by up to 0.4 eV (about 30% of r²SCAN's gap), and four higher, by up to 0.75. Forms in five compositions were relaxed again in cells eight times as large, in r²SCAN at the lower cutoff and with no new search. Some bare vacancies then gave their electrons to the band, and fell by 0.4 to 1.5 eV (30% of r²SCAN's gap or more), so the small cell can hold forms that a film wouldn't. They were all three neutral ones whose filled level lay within 0.3 eV of the conduction edge, three of 13 from there to 0.7, and seven of nine at +1 within 0.6, but none of 13 deeper forms. With electrons kept at the defect, 39 levels moved by 0.05 eV (root mean square; 4% of that gap), and 81 formation energies by 0.06, but 20 others, in which more than five atoms move over 0.5 Å, by 0.18 (15%). Those tests were made before the hydroxyl was searched at −1. With about twice the starts its energy stayed within 0.05 eV at 17 of 24 sites, fell at six, by up to 0.3 eV (about 25% of r²SCAN's gap), and rose at one, by 0.4. A site then also starts from the whole cell's other minima, which lowered about one in eight, by a median of 0.3 eV and up to 1.2. Others may be missed by as much. In cells eight times as large, 20 forms with two electrons trapped beside one H were relaxed again too. Five of the nine whose filled level lay over r²SCAN's conduction edge or within 0.3 eV of it gave them to the band, but none of 11 deeper ones. With their electrons kept, their levels moved by 0.05 eV (root mean square; 3% of r²SCAN's gap). With the hydroxyl, 13 r²SCAN levels differed in VASP by 0.02 eV (2% of the gap), and 11 lay on average 0.57 eV over the RPA's, HSE06's 0.36 over, DD-PBE0's 0.04 under and HISS's 0.06 over (19, 12, 1 and 2% of G₀W₀'s gap). The correction for images puts its whole charge at the H, which by a model of two point charges lowers its level by about 0.02 eV.", "lab_check": "Nothing that this method gives for defects in this film has been checked against measurements. Against six measured amorphous oxides with Sn or Mg, HSE06's gaps were on average 31% too narrow, and HISS's and DD-PBE0's 12 and 15% off (root mean squares). What follows is of the same method in oxides of In, Ga and Zn alone. We found no measured thermodynamic level or formation energy of this defect in an amorphous film, so those and their trends with composition are unchecked. r²SCAN and HSE06 make H a shallow donor in crystalline ZnO, In₂O₃ and β-Ga₂O₃, as H or muonium is observed to be, while DD-PBE0 and HISS put its (+1/−1) level 0.3 eV under β-Ga₂O₃'s conduction edge. In dense amorphous InGaZnO₄ each method makes the lowest H⁺ stabler than the lowest H⁻ up to the conduction edge, in all eight cells, and in HSE06 no neutral atom was stable at any of 58 sites, as measured carriers and muons imply. A hydroxyl beside two trapped electrons, which was searched after that check, is stabler than the cell's lowest H⁺ at the edge in one of them in DD-PBE0 and HISS, and in none in r²SCAN or HSE06. With no bar set, H⁻'s filled level there (at the 50 or so sites where it stood out from the valence band) was on average 27% shallower in HSE06 than a measured state that grows with H but may be OH's, and 3 to 6% deeper in HISS and DD-PBE0. Five of hydrogen's harmonic wavenumbers in crystalline ZnO and In₂O₃ were 5.3% from measured ones in r²SCAN (root mean square, with the stretches' anharmonicity taken out), which just misses our bar of 5%. HSE06's gap of amorphous InGaZnO₄ is 21% under measured ones, and DD-PBE0's and HISS's are 8 to 9% over.", "cell": {"atoms": "In36 Mg12 Zn24 O90", "side_Å": 12.78, "film's_density_g/cm³": 5.93}, "site": "cell 5, site 115, an O that was chosen at random, apart from its cell's others", "cell's_gap_eV": {"r²SCAN": 0.99, "HSE06": 1.99, "DD-PBE0": 2.82, "HISS": 2.87, "HSE06, relaxed": 2.07}, "calculated_static_permittivity_in_the_correction": 13.3, "charges": [{"charge": "+1", "starting_structures": "56, of which 17 went to another place or bonding", "hydrogen_is": "a hydroxyl", "hydrogen": [{"nearest_O_Å": 0.968, "next_O_Å": 2.29, "between_those_O_Å": 2.85, "nearest_O's_metals": "In at 2.14 Å (5 O), Mg at 2.15 Å (5 O), In at 2.22 Å (6 O)", "Bader_charge_e": 0.55}], "from_the_chosen_site_Å": 3.47, "film's_change": {"furthest_move": "O by 0.36 Å"}, "atoms_within_3.5_Å_xyz": "H 0.00 0.00 0.00; O -0.49 0.44 0.71; Mg -2.21 -0.52 -0.17; O 1.31 1.36 -1.30; O -1.29 -0.33 -1.92; In 0.01 2.49 0.05; O -1.23 -2.05 0.75; In -0.04 -0.83 2.38; In 0.84 -0.33 -2.42; O 1.14 -2.24 -1.40; Mg 2.71 0.98 0.08; O 1.67 2.00 1.42; Zn -0.48 -3.20 -0.49; O 3.36 -0.80 0.56; O -3.24 0.86 1.00", "H's_wavenumbers_cm⁻¹": [3702, 883, 619], "formation_energy_eV": {"r²SCAN": -0.64, "HSE06": -0.51, "DD-PBE0": -0.16, "HISS": -0.21, "HSE06, relaxed": -0.48}, "of_which_the_images'_correction_in_r²SCAN_eV": 0.12, "to_add_for_a_free_energy_eV": {"for its H, against 0.05 bar of H₂": {"100 °C": 0.44}}}, {"charge": "0", "searched_without": "any start from the hydroxyl beside trapped electrons, which with one electron may be a form too, and the lowest", "starting_structures": "2, of which 2 gave electrons to the conduction band", "no_form": "r²SCAN found none here, and the hybrids weren't tried."}, {"charge": "−1", "searched_as": "H⁻ on metal", "starting_structures": "45, of which 5 went to another place or bonding and 5 gave electrons to the conduction band", "hydrogen_is": "H on metal", "hydrogen": [{"nearest_O_Å": 2.567, "its_metals": "In at 1.88 Å (4 O), In at 2.07 Å (5 O)", "Bader_charge_e": -0.47}], "from_the_chosen_site_Å": 2.47, "film's_change": {"furthest_move": "O by 0.43 Å", "bonds_broken": "1 Mg–O"}, "atoms_within_3.5_Å_xyz": "H 0.00 0.00 0.00; In -0.34 -1.51 1.07; In -1.94 0.71 -0.19; O 1.88 1.74 -0.17; Zn 1.72 0.86 1.78; O -2.01 -0.39 1.64; O -0.92 1.87 -1.69; O 1.61 -1.08 1.88; O -2.17 -0.95 -1.44; Zn -0.19 0.64 -2.86; O 0.81 -2.85 -0.13; O 1.31 -0.76 -2.66; O -1.49 2.57 0.81; In 0.26 3.18 -0.13", "H's_wavenumbers_cm⁻¹": [1353, 1021, 555], "highest_filled_Kohn–Sham_level_with_over_8%_on_H,_where_near_or_over_the_valence_edge_eV": {"r²SCAN": -0.75, "HSE06": -1.62, "DD-PBE0": -2.43, "HISS": -2.37, "HSE06, relaxed": -1.65}, "formation_energy_eV": {"r²SCAN": 1.26, "HSE06": 1.11, "DD-PBE0": 0.74, "HISS": 0.72, "HSE06, relaxed": 1.09}, "of_which_the_images'_correction_in_r²SCAN_eV": 0.12, "to_add_for_a_free_energy_eV": {"for its H, against 0.05 bar of H₂": {"100 °C": 0.3, "250 °C": 0.42}}}, {"charge": "−1", "searched_as": "a hydroxyl beside two trapped electrons", "starting_structures": "98, of which 50 gave electrons to the conduction band, 5 went to another place or bonding and 5 trapped their charge elsewhere in the film", "hydrogen_is": "a hydroxyl", "hydrogen": [{"nearest_O_Å": 0.999, "next_O_Å": 1.61, "between_those_O_Å": 2.58, "nearest_O's_metals": "Zn at 2.01 Å (4 O), In at 2.10 Å (5 O)", "Bader_charge_e": 0.63}], "trapped_electrons": {"of_the_highest_filled_level": "In with 3 O has 19% (and gains 0.64 e), In with 4 O has 15% (and gains 0.44 e)", "closest_of_those_metals": "In–In at 2.69 Å, against 3.46 in the perfect film"}, "from_the_chosen_site_Å": 0.77, "film's_change": {"furthest_move": "O by 2.00 Å", "move_over_0.5_Å": "3 O, 1 In and 1 Zn", "bonds_broken": "3 In–O and 2 Zn–O", "bonds_made": "1 Zn–O"}, "atoms_within_3.5_Å_xyz": "H 0.00 0.00 0.00; O -0.80 0.28 0.53; O 1.54 -0.19 -0.45; Zn -0.04 -0.16 2.33; Zn 2.04 1.38 0.54; In -1.61 2.20 0.25; In 1.50 0.46 -2.42; O -0.22 -2.10 2.13; Zn -1.73 -0.31 -2.45; O -0.42 -1.80 -2.42; O 1.74 0.55 2.48; O -2.88 0.77 -1.47", "H's_wavenumbers_cm⁻¹": [3015, 1119, 936], "trapped_electrons'_Kohn–Sham_level_eV": {"r²SCAN": -0.3, "HSE06": -0.91, "DD-PBE0": -1.68, "HISS": -1.47, "HSE06, relaxed": -0.97}, "formation_energy_eV": {"r²SCAN": 0.75, "HSE06": 0.42, "DD-PBE0": 0.04, "HISS": 0.0, "HSE06, relaxed": 0.36}, "of_which_the_images'_correction_in_r²SCAN_eV": 0.13, "to_add_for_a_free_energy_eV": {"for its H, against 0.05 bar of H₂": {"100 °C": 0.43}}, "relaxed_at_+1,_in_r²SCAN_at_the_lower_cutoff": {"over_the_form_given_at_+1_eV": 0.94, "film's_furthest_atom_from_its_first_place_Å": 2.08}}], "level_(+1/−1)_from_the_conduction_edge_eV": {"r²SCAN": 0.69, "HSE06": 0.46, "DD-PBE0": 0.1, "HISS": 0.11, "HSE06, relaxed": 0.42}, "that_level_with_each_form_at_−1_eV": {"searched as H⁻ on metal": {"r²SCAN": 0.95, "HSE06": 0.81, "DD-PBE0": 0.45, "HISS": 0.47, "HSE06, relaxed": 0.78}, "searched as a hydroxyl beside two trapped electrons": {"r²SCAN": 0.69, "HSE06": 0.46, "DD-PBE0": 0.1, "HISS": 0.11, "HSE06, relaxed": 0.42}}, "stable_charge_at_the_conduction_edge,_before_any_hop": {"r²SCAN": "+1", "HSE06": "+1", "DD-PBE0": "+1", "HISS": "+1", "HSE06, relaxed": "+1"}, "those_methods_agree_on_it": true, "notes": ["In the second form at −1, the film doesn't go back once the defect is undone, but in r²SCAN stays 1.27 eV over where it began."], "note_on_the_runs": "A run of rough relaxations has up to four, with the time of all and the steps of the longest.", "run_times": ["rough r²SCAN relaxations of a search, in our DFT code, 59 runs (162 to 163 atoms): 145 to 1,913 s each on 4 vCPUs (AMD EPYC, Intel Xeon).", "relaxations with a learned potential, and not DFT, 2 runs (163 atoms): 8 to 9 s each on one shared H100.", "r²SCAN relaxation and single point, in our DFT code, 5 runs (162 to 163 atoms): 178 to 739 s each on 8 vCPUs (AMD EPYC, Intel Xeon).", "single points in HSE06, DD-PBE0, HISS, with the search for lower states, in our DFT code, 4 runs (162 to 163 atoms): 42 to 51 s each on one H100.", "HSE06 relaxation and single point, in our DFT code, 4 runs (162 to 163 atoms): 24 to 26 s each on one H100.", "r²SCAN force constants by finite differences, in our DFT code, 3 runs (163 atoms): 352 to 442 s each on 8 vCPUs (AMD EPYC, Intel Xeon).", "the molecule H₂ in each method, in our DFT code (2 atoms): 104 s on one H200.", "single points in r²SCAN, HSE06, DD-PBE0, HISS, with the search for lower states, in our DFT code (162 atoms): 123 s on one H100.", "single points in HSE06, with the search for lower states, in our DFT code (162 atoms): 38 s on one H100."]}